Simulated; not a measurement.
{"material": "amorphous Mg₀.₅Ta₀.₅O₁.₂₇N₀.₃₂ on 4H-SiC", "family": "amorphous insulators on GaN and silicon carbide", "design": {"channel": "4H-SiC", "host": "Mg", "guest": "Ta", "share": 0.5, "nitrogen": 0.2}, "what": "one periodic stack of amorphous Mg₀.₅Ta₀.₅O₁.₂₇N₀.₃₂ and 4H-SiC(0001), with two interfaces", "formula": "Mg20Ta20C120H24N14O61Si120", "method": "Quenched from the melt with the learned potential PET-MAD, and partly relaxed in r²SCAN with the channel's inner planes held. The barriers use this stack's line-up, HSE06 edges for the channel, and dielectric-dependent PBE0 edges for the vibrating glass. The channel is two mirrored halves, whose backs are capped with hydrogen and face each other across a gap.", "check_against_measurements": {"summary": "Barriers for holes were compared with 18 photoemission values from three groups, mostly of simple oxides on GaN. A change of insulator within one group's values was 0.63 eV off, against 1.03 eV for predicting no change, but among the metal oxides alone it was hardly better than predicting no change. Barriers for electrons failed the same check (1.6 eV off, no better than no change), and oxynitrides, the interface's own dipole and the other properties are unchecked.", "properties": {"barrier for holes": {"bar": "missed, with an error in a change of 0.63 eV, where 0.5 was allowed and predicting no change gives 1.03", "least_change_taken_as_resolved": "0.65 eV"}}, "failed": {"barrier for electrons": "an error in a change of 1.63 eV, against a bar of 0.50 and 1.60 for predicting no change"}}, "known_limit": "Against 12 measured cases on GaN and SiC, ten of this method's conduction edges were within about 0.8 eV, as often high as low. MgO's was about 3 eV too low, and that of an oxide of Al and Ti 1.5 eV too high. So a change in the barrier for electrons between insulators was no better than predicting none.", "caveats": ["By our own rule, a cell is partly crystallised if its cations' strongest Bragg peak is over half a perfect crystal's. Glassy ones have 0.15 to 0.4 of it, and some lie between.", "The hybrid's gaps of these glasses can miss those of real films by about 2 eV either way. Silica's is 9.9 eV against a measured 8.9 (Afanas'ev and Stesmans, 2000), and MgO's barriers on GaN are 2.3 eV for holes and 0.1 for electrons, against a measured 1.2 and 2.8 (Supardan and colleagues, 2019)."], "why_null": "On GaN, this method put the conduction edge about 3 eV too low for MgO, and 1.5 eV too high for an oxide of Al and Ti, so it gives no barrier for electrons for insulators like those.", "quench_ps": 13.8, "partly_crystallised": false, "strongest_bragg_peak_of_the_cations": 0.369, "barriers_ev": {"electrons": null, "holes": 1.67}, "r2scan_gap_at_one_k_point_ev": 2.3, "largest_force_left_ev_angstrom": 0.104, "structure_from_learned_potential": {"lattice_angstrom": [[9.228, 5.328, 0.0], [-9.228, 5.328, 0.0], [0.0, 0.0, 45.341]], "sites_fractional": [["Si", 0.0, 0.505, 0.6047], ["Si", 0.1665, 0.8367, 0.6037], ["Si", 0.0008, 0.0036, 0.604], ["Si", 0.1652, 0.3369, 0.6044], ["Si", 0.3342, 0.6687, 0.6032], ["Si", 0.3319, 0.1686, 0.6063], ["Si", 0.499, 0.5018, 0.6045], ["Si", 0.6648, 0.8348, 0.6042], ["Si", 0.5052, 0.0039, 0.6049], ["Si", 0.6684, 0.3368, 0.6063], ["Si", 0.832, 0.667, 0.604], ["Si", 0.8324, 0.17, 0.6045], ["C", 0.168, 0.6705, 0.5905], ["C", 0.3361, 0.0038, 0.5918], ["C", 0.167, 0.1702, 0.5907], ["C", 0.3325, 0.5008, 0.5901], ["C", 0.5003, 0.8355, 0.5902], ["C", 0.4991, 0.3346, 0.592], ["C", 0.6656, 0.6684, 0.5909], ["C", 0.8324, 0.0017, 0.5913], ["C", 0.6679, 0.17, 0.5905], ["C", 0.8335, 0.5028, 0.5904], ["C", 0.9987, 0.8354, 0.5905], ["C", 0.9991, 0.3357, 0.5908], ["Si", 0.1668, 0.6674, 0.5488], ["Si", 0.3343, 0.0011, 0.5494], ["Si", 0.1671, 0.1675, 0.5491], ["Si", 0.333, 0.4996, 0.5487], ["Si", 0.5, 0.8339, 0.5487], ["Si", 0.4996, 0.3332, 0.5497], ["Si", 0.6663, 0.6667, 0.5489], ["Si", 0.833, 0.0003, 0.5491], ["Si", 0.6669, 0.1675, 0.5491], ["Si", 0.8332, 0.5002, 0.5491], ["Si", 0.9996, 0.8334, 0.5488], ["Si", 0.9995, 0.3335, 0.549], ["C", 0.1667, 0.5, 0.5351], ["C", 0.3333, 0.8333, 0.5351], ["C", 0.1667, 1.0, 0.5351], ["C", 0.3333, 0.3333, 0.5351], ["C", 0.5, 0.6667, 0.5351], ["C", 0.5, 0.1667, 0.5351], ["C", 0.6667, 0.5, 0.5351], ["C", 0.8333, 0.8333, 0.5351], ["C", 0.6667, 1.0, 0.5351], ["C", 0.8333, 0.3333, 0.5351], ["C", 0.0, 0.6667, 0.5351], ["C", 0.0, 0.1667, 0.5351], ["Si", 0.1667, 0.5, 0.4933], ["Si", 0.3333, 0.8333, 0.4933], ["Si", 0.1667, 1.0, 0.4933], ["Si", 0.3333, 0.3333, 0.4933], ["Si", 0.5, 0.6667, 0.4933], ["Si", 0.5, 0.1667, 0.4933], ["Si", 0.6667, 0.5, 0.4933], ["Si", 0.8333, 0.8333, 0.4933], ["Si", 0.6667, 1.0, 0.4933], ["Si", 0.8333, 0.3333, 0.4933], ["Si", 0.0, 0.6667, 0.4933], ["Si", 0.0, 0.1667, 0.4933], ["C", 0.1667, 0.6667, 0.4794], ["C", 0.3333, 0.0, 0.4794], ["C", 0.1667, 0.1667, 0.4794], ["C", 0.3333, 0.5, 0.4794], ["C", 0.5, 0.8333, 0.4794], ["C", 0.5, 0.3333, 0.4794], ["C", 0.6667, 0.6667, 0.4794], ["C", 0.8333, 0.0, 0.4794], ["C", 0.6667, 0.1667, 0.4794], ["C", 0.8333, 0.5, 0.4794], ["C", 0.0, 0.8333, 0.4794], ["C", 0.0, 0.3333, 0.4794], ["Si", 0.1667, 0.6667, 0.4378], ["Si", 0.3333, 0.0, 0.4378], ["Si", 0.1667, 0.1667, 0.4378], ["Si", 0.3333, 0.5, 0.4378], ["Si", 0.5, 0.8333, 0.4378], ["Si", 0.5, 0.3333, 0.4378], ["Si", 0.6667, 0.6667, 0.4378], ["Si", 0.8333, 0.0, 0.4378], ["Si", 0.6667, 0.1667, 0.4378], ["Si", 0.8333, 0.5, 0.4378], ["Si", 0.0, 0.8333, 0.4378], ["Si", 0.0, 0.3333, 0.4378], ["C", 1.0, 0.5, 0.424], ["C", 0.1667, 0.8333, 0.424], ["C", 0.0, 0.0, 0.424], ["C", 0.1667, 0.3333, 0.424], ["C", 0.3333, 0.6667, 0.424], ["C", 0.3333, 0.1667, 0.424], ["C", 0.5, 0.5, 0.424], ["C", 0.6667, 0.8333, 0.424], ["C", 0.5, 1.0, 0.424], ["C", 0.6667, 0.3333, 0.424], ["C", 0.8333, 0.6667, 0.424], ["C", 0.8333, 0.1667, 0.424], ["Si", 1.0, 0.5, 0.3823], ["Si", 0.1667, 0.8333, 0.3823], ["Si", 0.0, 0.0, 0.3823], ["Si", 0.1667, 0.3333, 0.3823], ["Si", 0.3333, 0.6667, 0.3823], ["Si", 0.3333, 0.1667, 0.3823], ["Si", 0.5, 0.5, 0.3823], ["Si", 0.6667, 0.8333, 0.3823], ["Si", 0.5, 1.0, 0.3823], ["Si", 0.6667, 0.3333, 0.3823], ["Si", 0.8333, 0.6667, 0.3823], ["Si", 0.8333, 0.1667, 0.3823], ["C", 0.1667, 0.6667, 0.3684], ["C", 0.3333, 0.0, 0.3684], ["C", 0.1667, 0.1667, 0.3684], ["C", 0.3333, 0.5, 0.3684], ["C", 0.5, 0.8333, 0.3684], ["C", 0.5, 0.3333, 0.3684], ["C", 0.6667, 0.6667, 0.3684], ["C", 0.8333, 0.0, 0.3684], ["C", 0.6667, 0.1667, 0.3684], ["C", 0.8333, 0.5, 0.3684], ["C", 0.0, 0.8333, 0.3684], ["C", 0.0, 0.3333, 0.3684], ["H", 0.1667, 0.6667, 0.3448], ["H", 0.3333, 0.0, 0.3448], ["H", 0.1667, 0.1667, 0.3448], ["H", 0.3333, 0.5, 0.3448], ["H", 0.5, 0.8333, 0.3448], ["H", 0.5, 0.3333, 0.3448], ["H", 0.6667, 0.6667, 0.3448], ["H", 0.8333, 0.0, 0.3448], ["H", 0.6667, 0.1667, 0.3448], ["H", 0.8333, 0.5, 0.3448], ["H", 0.0, 0.8333, 0.3448], ["H", 0.0, 0.3333, 0.3448], ["Si", 0.0011, 0.502, 0.9995], ["Si", 0.165, 0.8362, 0.999], ["Si", 0.0004, 0.0024, 0.9985], ["Si", 0.1658, 0.3346, 0.0004], ["Si", 0.3335, 0.6721, 1.0], ["Si", 0.3372, 0.1735, 0.0006], ["Si", 0.5026, 0.5024, 0.0003], ["Si", 0.664, 0.8341, 0.9993], ["Si", 0.5025, 0.0029, 0.0006], ["Si", 0.6674, 0.3351, 0.0006], ["Si", 0.8341, 0.6708, 0.9993], ["Si", 0.8338, 0.1702, 0.9998], ["C", 0.1658, 0.669, 0.0134], ["C", 0.3343, 0.003, 0.013], ["C", 0.1682, 0.1696, 0.0138], ["C", 0.3342, 0.5033, 0.0127], ["C", 0.4999, 0.8358, 0.0141], ["C", 0.5027, 0.3368, 0.0145], ["C", 0.6671, 0.6698, 0.0137], ["C", 0.8322, 0.0016, 0.0126], ["C", 0.6674, 0.1691, 0.0141], ["C", 0.8345, 0.5022, 0.0132], ["C", 1.0, 0.8358, 0.0137], ["C", 0.0002, 0.3358, 0.014], ["Si", 0.1662, 0.667, 0.0553], ["Si", 0.3332, 0.0003, 0.0552], ["Si", 0.1667, 0.1669, 0.0554], ["Si", 0.3335, 0.5006, 0.0552], ["Si", 0.5001, 0.8338, 0.0556], ["Si", 0.5005, 0.3339, 0.0559], ["Si", 0.667, 0.6675, 0.0554], ["Si", 0.8331, 0.0, 0.0549], ["Si", 0.6669, 0.167, 0.0557], ["Si", 0.8338, 0.5006, 0.0552], ["Si", 0.9999, 0.8337, 0.0551], ["Si", 0.9999, 0.3337, 0.0556], ["C", 0.1667, 0.5, 0.0693], ["C", 0.3333, 0.8333, 0.0693], ["C", 0.1667, 1.0, 0.0693], ["C", 0.3333, 0.3333, 0.0693], ["C", 0.5, 0.6667, 0.0693], ["C", 0.5, 0.1667, 0.0693], ["C", 0.6667, 0.5, 0.0693], ["C", 0.8333, 0.8333, 0.0693], ["C", 0.6667, 1.0, 0.0693], ["C", 0.8333, 0.3333, 0.0693], ["C", 0.0, 0.6667, 0.0693], ["C", 0.0, 0.1667, 0.0693], ["Si", 0.1667, 0.5, 0.1111], ["Si", 0.3333, 0.8333, 0.1111], ["Si", 0.1667, 1.0, 0.1111], ["Si", 0.3333, 0.3333, 0.1111], ["Si", 0.5, 0.6667, 0.1111], ["Si", 0.5, 0.1667, 0.1111], ["Si", 0.6667, 0.5, 0.1111], ["Si", 0.8333, 0.8333, 0.1111], ["Si", 0.6667, 1.0, 0.1111], ["Si", 0.8333, 0.3333, 0.1111], ["Si", 0.0, 0.6667, 0.1111], ["Si", 0.0, 0.1667, 0.1111], ["C", 0.1667, 0.6667, 0.125], ["C", 0.3333, 0.0, 0.125], ["C", 0.1667, 0.1667, 0.125], ["C", 0.3333, 0.5, 0.125], ["C", 0.5, 0.8333, 0.125], ["C", 0.5, 0.3333, 0.125], ["C", 0.6667, 0.6667, 0.125], ["C", 0.8333, 0.0, 0.125], ["C", 0.6667, 0.1667, 0.125], ["C", 0.8333, 0.5, 0.125], ["C", 0.0, 0.8333, 0.125], ["C", 0.0, 0.3333, 0.125], ["Si", 0.1667, 0.6667, 0.1666], ["Si", 0.3333, 0.0, 0.1666], ["Si", 0.1667, 0.1667, 0.1666], ["Si", 0.3333, 0.5, 0.1666], ["Si", 0.5, 0.8333, 0.1666], ["Si", 0.5, 0.3333, 0.1666], ["Si", 0.6667, 0.6667, 0.1666], ["Si", 0.8333, 0.0, 0.1666], ["Si", 0.6667, 0.1667, 0.1666], ["Si", 0.8333, 0.5, 0.1666], ["Si", 0.0, 0.8333, 0.1666], ["Si", 0.0, 0.3333, 0.1666], ["C", 1.0, 0.5, 0.1804], ["C", 0.1667, 0.8333, 0.1804], ["C", 0.0, 0.0, 0.1804], ["C", 0.1667, 0.3333, 0.1804], ["C", 0.3333, 0.6667, 0.1804], ["C", 0.3333, 0.1667, 0.1804], ["C", 0.5, 0.5, 0.1804], ["C", 0.6667, 0.8333, 0.1804], ["C", 0.5, 1.0, 0.1804], ["C", 0.6667, 0.3333, 0.1804], ["C", 0.8333, 0.6667, 0.1804], ["C", 0.8333, 0.1667, 0.1804], ["Si", 1.0, 0.5, 0.2221], ["Si", 0.1667, 0.8333, 0.2221], ["Si", 0.0, 0.0, 0.2221], ["Si", 0.1667, 0.3333, 0.2221], ["Si", 0.3333, 0.6667, 0.2221], ["Si", 0.3333, 0.1667, 0.2221], ["Si", 0.5, 0.5, 0.2221], ["Si", 0.6667, 0.8333, 0.2221], ["Si", 0.5, 1.0, 0.2221], ["Si", 0.6667, 0.3333, 0.2221], ["Si", 0.8333, 0.6667, 0.2221], ["Si", 0.8333, 0.1667, 0.2221], ["C", 0.1667, 0.6667, 0.236], ["C", 0.3333, 0.0, 0.236], ["C", 0.1667, 0.1667, 0.236], ["C", 0.3333, 0.5, 0.236], ["C", 0.5, 0.8333, 0.236], ["C", 0.5, 0.3333, 0.236], ["C", 0.6667, 0.6667, 0.236], ["C", 0.8333, 0.0, 0.236], ["C", 0.6667, 0.1667, 0.236], ["C", 0.8333, 0.5, 0.236], ["C", 0.0, 0.8333, 0.236], ["C", 0.0, 0.3333, 0.236], ["H", 0.1667, 0.6667, 0.2596], ["H", 0.3333, 0.0, 0.2596], ["H", 0.1667, 0.1667, 0.2596], ["H", 0.3333, 0.5, 0.2596], ["H", 0.5, 0.8333, 0.2596], ["H", 0.5, 0.3333, 0.2596], ["H", 0.6667, 0.6667, 0.2596], ["H", 0.8333, 0.0, 0.2596], ["H", 0.6667, 0.1667, 0.2596], ["H", 0.8333, 0.5, 0.2596], ["H", 0.0, 0.8333, 0.2596], ["H", 0.0, 0.3333, 0.2596], ["N", 0.4743, 0.0827, 0.7365], ["O", 0.2251, 0.3588, 0.861], ["Mg", 0.6006, 0.7722, 0.7322], ["O", 0.8249, 0.664, 0.9636], ["O", 0.3882, 0.6513, 0.8631], ["Mg", 0.7727, 0.7294, 0.7767], ["O", 0.5097, 0.4938, 0.9642], ["Mg", 0.1655, 0.2871, 0.8206], ["O", 0.8267, 0.4263, 0.8384], ["N", 0.2579, 0.4849, 0.7506], ["O", 0.4394, 0.3304, 0.7267], ["O", 0.2932, 0.9912, 0.6931], ["O", 0.9808, 0.1749, 0.7413], ["O", 0.8333, 0.1661, 0.6415], ["Mg", 0.833, 0.3652, 0.6674], ["O", 0.0039, 0.5032, 0.9624], ["O", 0.6508, 0.83, 0.641], ["O", 0.2272, 0.7104, 0.6866], ["N", 0.5198, 0.8455, 0.6932], ["O", 0.0111, 0.0083, 0.9635], ["Mg", 0.8336, 0.5102, 0.9411], ["O", 0.4864, 0.6625, 0.9156], ["Ta", 0.9891, 0.8177, 0.8954], ["O", 0.9938, 0.1805, 0.9087], ["N", 0.3525, 0.3539, 0.9095], ["O", 0.8391, 0.0276, 0.6897], ["Mg", 0.249, 0.1964, 0.8769], ["N", 0.4646, 0.8337, 0.7555], ["Mg", 0.1144, 0.8463, 0.7665], ["Mg", 0.3745, 0.014, 0.8888], ["N", 0.8336, 0.1873, 0.9617], ["Ta", 0.4896, 0.8251, 0.9338], ["O", 0.3362, 0.8322, 0.9151], ["O", 0.8342, 0.8382, 0.9075], ["O", 0.8236, 0.6661, 0.6405], ["Mg", 0.0028, 0.1826, 0.666], ["O", 0.8024, 0.8676, 0.7446], ["Ta", 0.1337, 0.9701, 0.6677], ["O", 0.4865, 0.864, 0.8222], ["O", 0.9529, 0.7826, 0.8573], ["O", 0.3478, 0.1873, 0.9641], ["Mg", 0.1633, 0.6805, 0.9387], ["Ta", 0.283, 0.7263, 0.8422], ["O", 0.1688, 0.0002, 0.9016], ["O", 0.5227, 0.0066, 0.9639], ["Ta", 0.9606, 0.0133, 0.7245], ["Ta", 0.1609, 0.5334, 0.6681], ["O", 0.4926, 0.5099, 0.641], ["Mg", 0.6799, 0.6811, 0.9375], ["Mg", 0.0284, 0.3724, 0.7381], ["O", 0.1572, 0.8521, 0.6395], ["N", 0.4169, 0.1885, 0.8529], ["Mg", 0.6082, 0.2905, 0.714], ["Ta", 0.3094, 0.4969, 0.8917], ["Mg", 0.9695, 0.8813, 0.8213], ["Ta", 0.6686, 0.0232, 0.6713], ["O", 0.6409, 0.8185, 0.963], ["Ta", 0.3574, 0.8709, 0.7139], ["Ta", 0.4007, 0.4286, 0.7583], ["Ta", 0.0055, 0.3088, 0.9365], ["Ta", 0.6698, 0.1629, 0.9348], ["Mg", 0.9292, 0.4813, 0.8792], ["O", 0.0992, 0.5717, 0.8545], ["Ta", 0.4911, 0.3492, 0.934], ["N", 0.9769, 0.8391, 0.6929], ["O", 0.7765, 0.047, 0.8537], ["O", 0.5322, 0.0068, 0.6407], ["O", 0.166, 0.8415, 0.9629], ["O", 0.9854, 0.6483, 0.9099], ["O", 0.2736, 0.8789, 0.857], ["N", 0.1941, 0.7503, 0.7396], ["O", 0.1148, 0.0077, 0.7453], ["O", 0.9556, 0.4541, 0.77], ["Mg", 0.2946, 0.1246, 0.7245], ["N", 0.6446, 0.6647, 0.695], ["O", 0.6644, 0.4969, 0.9178], ["O", 0.0107, 0.014, 0.6404], ["O", 0.7797, 0.4805, 0.6978], ["O", 0.5076, 0.182, 0.9171], ["O", 0.335, 0.6929, 0.9639], ["O", 0.573, 0.6056, 0.7622], ["O", 0.3134, 0.1647, 0.6426], ["O", 0.149, 0.3317, 0.9641], ["O", 0.0212, 0.3788, 0.6928], ["O", 0.6987, 0.079, 0.7875], ["Ta", 0.4981, 0.028, 0.7743], ["O", 0.1634, 0.3425, 0.6414], ["Mg", 0.6243, 0.2962, 0.8365], ["Ta", 0.9894, 0.4795, 0.8103], ["N", 0.3436, 0.3138, 0.7939], ["O", 0.1515, 0.1461, 0.6907], ["O", 0.6633, 0.3295, 0.9637], ["O", 0.8373, 0.3361, 0.9144], ["O", 0.679, 0.3418, 0.6411], ["Ta", 0.5077, 0.672, 0.669], ["Mg", 0.3233, 0.3337, 0.6646], ["Mg", 0.8157, 0.0102, 0.8942], ["O", 0.152, 0.4924, 0.9131], ["O", 0.3364, 0.5131, 0.685], ["O", 0.0158, 0.3275, 0.8148], ["O", 0.1348, 0.0822, 0.8276], ["N", 0.1961, 0.6554, 0.8031], ["N", 0.6368, 0.9997, 0.9125], ["Mg", 0.178, 0.0205, 0.9462], ["O", 0.7706, 0.8482, 0.8103], ["N", 0.0143, 0.5128, 0.6419], ["Ta", 0.2759, 0.6669, 0.7645], ["O", 0.3398, 0.6599, 0.6393], ["Ta", 0.3342, 0.1437, 0.8146], ["Ta", 0.8098, 0.6576, 0.6819], ["Ta", 0.6878, 0.96, 0.8193], ["O", 0.54, 0.1994, 0.799], ["O", 0.3025, 0.9701, 0.7909], ["O", 0.6845, 0.1816, 0.691], ["O", 0.9499, 0.7494, 0.7905]]}, "structure_after_r2scan": {"lattice_angstrom": [[9.228, 5.328, 0.0], [-9.228, 5.328, 0.0], [0.0, 0.0, 45.341]], "sites_fractional": [["Si", 0.999, 0.5013, 0.6047], ["Si", 0.166, 0.8334, 0.6033], ["Si", 0.0001, 1.0, 0.6038], ["Si", 0.1646, 0.3333, 0.6041], ["Si", 0.3332, 0.6651, 0.6032], ["Si", 0.3312, 0.165, 0.6061], ["Si", 0.4983, 0.4983, 0.604], ["Si", 0.6637, 0.8313, 0.604], ["Si", 0.5043, 0.0006, 0.6049], ["Si", 0.6675, 0.3337, 0.6062], ["Si", 0.8312, 0.6641, 0.6038], ["Si", 0.8318, 0.1664, 0.6044], ["C", 0.1672, 0.6675, 0.5905], ["C", 0.3355, 0.0007, 0.5917], ["C", 0.1663, 0.167, 0.5907], ["C", 0.3317, 0.4979, 0.59], ["C", 0.4992, 0.8325, 0.5903], ["C", 0.4986, 0.3315, 0.5918], ["C", 0.6651, 0.6659, 0.5908], ["C", 0.8318, 0.9987, 0.5913], ["C", 0.6672, 0.1672, 0.5906], ["C", 0.8327, 0.5, 0.5905], ["C", 0.9981, 0.8325, 0.5904], ["C", 0.9984, 0.3326, 0.5908], ["Si", 0.1666, 0.6668, 0.5489], ["Si", 0.3344, 0.0006, 0.5494], ["Si", 0.1669, 0.1671, 0.549], ["Si", 0.3328, 0.4991, 0.5487], ["Si", 0.4998, 0.8333, 0.5488], ["Si", 0.4996, 0.3326, 0.5496], ["Si", 0.6662, 0.6663, 0.5489], ["Si", 0.8329, 0.9997, 0.5491], ["Si", 0.6669, 0.167, 0.5492], ["Si", 0.8331, 0.4997, 0.5491], ["Si", 0.9994, 0.8329, 0.5488], ["Si", 0.9993, 0.333, 0.549], ["C", 0.1667, 0.5, 0.5351], ["C", 0.3333, 0.8333, 0.5351], ["C", 0.1667, 1.0, 0.5351], ["C", 0.3333, 0.3333, 0.5351], ["C", 0.5, 0.6667, 0.5351], ["C", 0.5, 0.1667, 0.5351], ["C", 0.6667, 0.5, 0.5351], ["C", 0.8333, 0.8333, 0.5351], ["C", 0.6667, 1.0, 0.5351], ["C", 0.8333, 0.3333, 0.5351], ["C", 0.0, 0.6667, 0.5351], ["C", 0.0, 0.1667, 0.5351], ["Si", 0.1667, 0.5, 0.4933], ["Si", 0.3333, 0.8333, 0.4933], ["Si", 0.1667, 1.0, 0.4933], ["Si", 0.3333, 0.3333, 0.4933], ["Si", 0.5, 0.6667, 0.4933], ["Si", 0.5, 0.1667, 0.4933], ["Si", 0.6667, 0.5, 0.4933], ["Si", 0.8333, 0.8333, 0.4933], ["Si", 0.6667, 1.0, 0.4933], ["Si", 0.8333, 0.3333, 0.4933], ["Si", 0.0, 0.6667, 0.4933], ["Si", 0.0, 0.1667, 0.4933], ["C", 0.1667, 0.6667, 0.4794], ["C", 0.3333, 0.0, 0.4794], ["C", 0.1667, 0.1667, 0.4794], ["C", 0.3333, 0.5, 0.4794], ["C", 0.5, 0.8333, 0.4794], ["C", 0.5, 0.3333, 0.4794], ["C", 0.6667, 0.6667, 0.4794], ["C", 0.8333, 0.0, 0.4794], ["C", 0.6667, 0.1667, 0.4794], ["C", 0.8333, 0.5, 0.4794], ["C", 0.0, 0.8333, 0.4794], ["C", 0.0, 0.3333, 0.4794], ["Si", 0.1667, 0.6667, 0.4378], ["Si", 0.3333, 0.0, 0.4378], ["Si", 0.1667, 0.1667, 0.4378], ["Si", 0.3333, 0.5, 0.4378], ["Si", 0.5, 0.8333, 0.4378], ["Si", 0.5, 0.3333, 0.4378], ["Si", 0.6667, 0.6667, 0.4378], ["Si", 0.8333, 0.0, 0.4378], ["Si", 0.6667, 0.1667, 0.4378], ["Si", 0.8333, 0.5, 0.4378], ["Si", 0.0, 0.8333, 0.4378], ["Si", 0.0, 0.3333, 0.4378], ["C", 1.0, 0.5, 0.424], ["C", 0.1667, 0.8333, 0.424], ["C", 0.0, 0.0, 0.424], ["C", 0.1667, 0.3333, 0.424], ["C", 0.3333, 0.6667, 0.424], ["C", 0.3333, 0.1667, 0.424], ["C", 0.5, 0.5, 0.424], ["C", 0.6667, 0.8333, 0.424], ["C", 0.5, 1.0, 0.424], ["C", 0.6667, 0.3333, 0.424], ["C", 0.8333, 0.6667, 0.424], ["C", 0.8333, 0.1667, 0.424], ["Si", 1.0, 0.5, 0.3823], ["Si", 0.1667, 0.8333, 0.3823], ["Si", 0.0, 0.0, 0.3823], ["Si", 0.1667, 0.3333, 0.3823], ["Si", 0.3333, 0.6667, 0.3823], ["Si", 0.3333, 0.1667, 0.3823], ["Si", 0.5, 0.5, 0.3823], ["Si", 0.6667, 0.8333, 0.3823], ["Si", 0.5, 1.0, 0.3823], ["Si", 0.6667, 0.3333, 0.3823], ["Si", 0.8333, 0.6667, 0.3823], ["Si", 0.8333, 0.1667, 0.3823], ["C", 0.1667, 0.6667, 0.3684], ["C", 0.3333, 0.0, 0.3684], ["C", 0.1667, 0.1667, 0.3684], ["C", 0.3333, 0.5, 0.3684], ["C", 0.5, 0.8333, 0.3684], ["C", 0.5, 0.3333, 0.3684], ["C", 0.6667, 0.6667, 0.3684], ["C", 0.8333, 0.0, 0.3684], ["C", 0.6667, 0.1667, 0.3684], ["C", 0.8333, 0.5, 0.3684], ["C", 0.0, 0.8333, 0.3684], ["C", 0.0, 0.3333, 0.3684], ["H", 0.1667, 0.6667, 0.3448], ["H", 0.3333, 0.0, 0.3448], ["H", 0.1667, 0.1667, 0.3448], ["H", 0.3333, 0.5, 0.3448], ["H", 0.5, 0.8333, 0.3448], ["H", 0.5, 0.3333, 0.3448], ["H", 0.6667, 0.6667, 0.3448], ["H", 0.8333, 0.0, 0.3448], ["H", 0.6667, 0.1667, 0.3448], ["H", 0.8333, 0.5, 0.3448], ["H", 0.0, 0.8333, 0.3448], ["H", 0.0, 0.3333, 0.3448], ["Si", 0.0012, 0.4995, 0.9997], ["Si", 0.1646, 0.8336, 0.9991], ["Si", 0.0001, 0.9999, 0.9986], ["Si", 0.1656, 0.3324, 0.0007], ["Si", 0.3335, 0.6699, 0.0002], ["Si", 0.3369, 0.1713, 0.0007], ["Si", 0.5022, 0.4997, 0.0003], ["Si", 0.6638, 0.8313, 0.9995], ["Si", 0.5021, 0.0004, 0.0007], ["Si", 0.6669, 0.3324, 0.0008], ["Si", 0.834, 0.6683, 0.9994], ["Si", 0.8336, 0.1677, 0.9999], ["C", 0.1659, 0.6671, 0.0135], ["C", 0.3341, 0.0009, 0.0129], ["C", 0.1679, 0.1676, 0.0139], ["C", 0.3342, 0.5013, 0.0127], ["C", 0.5, 0.8339, 0.0142], ["C", 0.5023, 0.3347, 0.0146], ["C", 0.6669, 0.6674, 0.0137], ["C", 0.832, 0.9992, 0.0126], ["C", 0.6669, 0.1668, 0.0142], ["C", 0.8344, 0.5001, 0.0132], ["C", 0.9997, 0.8336, 0.0137], ["C", 0.0002, 0.3337, 0.0142], ["Si", 0.1661, 0.6667, 0.0553], ["Si", 0.3331, 0.9999, 0.0552], ["Si", 0.1666, 0.1665, 0.0554], ["Si", 0.3335, 0.5003, 0.0552], ["Si", 0.5001, 0.8334, 0.0556], ["Si", 0.5004, 0.3335, 0.0559], ["Si", 0.6669, 0.667, 0.0553], ["Si", 0.833, 0.9996, 0.0549], ["Si", 0.6667, 0.1665, 0.0557], ["Si", 0.8338, 0.5001, 0.0552], ["Si", 0.9998, 0.8333, 0.0551], ["Si", 0.9998, 0.3333, 0.0556], ["C", 0.1667, 0.5, 0.0693], ["C", 0.3333, 0.8333, 0.0693], ["C", 0.1667, 1.0, 0.0693], ["C", 0.3333, 0.3333, 0.0693], ["C", 0.5, 0.6667, 0.0693], ["C", 0.5, 0.1667, 0.0693], ["C", 0.6667, 0.5, 0.0693], ["C", 0.8333, 0.8333, 0.0693], ["C", 0.6667, 1.0, 0.0693], ["C", 0.8333, 0.3333, 0.0693], ["C", 0.0, 0.6667, 0.0693], ["C", 0.0, 0.1667, 0.0693], ["Si", 0.1667, 0.5, 0.1111], ["Si", 0.3333, 0.8333, 0.1111], ["Si", 0.1667, 1.0, 0.1111], ["Si", 0.3333, 0.3333, 0.1111], ["Si", 0.5, 0.6667, 0.1111], ["Si", 0.5, 0.1667, 0.1111], ["Si", 0.6667, 0.5, 0.1111], ["Si", 0.8333, 0.8333, 0.1111], ["Si", 0.6667, 1.0, 0.1111], ["Si", 0.8333, 0.3333, 0.1111], ["Si", 0.0, 0.6667, 0.1111], ["Si", 0.0, 0.1667, 0.1111], ["C", 0.1667, 0.6667, 0.125], ["C", 0.3333, 0.0, 0.125], ["C", 0.1667, 0.1667, 0.125], ["C", 0.3333, 0.5, 0.125], ["C", 0.5, 0.8333, 0.125], ["C", 0.5, 0.3333, 0.125], ["C", 0.6667, 0.6667, 0.125], ["C", 0.8333, 0.0, 0.125], ["C", 0.6667, 0.1667, 0.125], ["C", 0.8333, 0.5, 0.125], ["C", 0.0, 0.8333, 0.125], ["C", 0.0, 0.3333, 0.125], ["Si", 0.1667, 0.6667, 0.1666], ["Si", 0.3333, 0.0, 0.1666], ["Si", 0.1667, 0.1667, 0.1666], ["Si", 0.3333, 0.5, 0.1666], ["Si", 0.5, 0.8333, 0.1666], ["Si", 0.5, 0.3333, 0.1666], ["Si", 0.6667, 0.6667, 0.1666], ["Si", 0.8333, 0.0, 0.1666], ["Si", 0.6667, 0.1667, 0.1666], ["Si", 0.8333, 0.5, 0.1666], ["Si", 0.0, 0.8333, 0.1666], ["Si", 0.0, 0.3333, 0.1666], ["C", 1.0, 0.5, 0.1804], ["C", 0.1667, 0.8333, 0.1804], ["C", 0.0, 0.0, 0.1804], ["C", 0.1667, 0.3333, 0.1804], ["C", 0.3333, 0.6667, 0.1804], ["C", 0.3333, 0.1667, 0.1804], ["C", 0.5, 0.5, 0.1804], ["C", 0.6667, 0.8333, 0.1804], ["C", 0.5, 1.0, 0.1804], ["C", 0.6667, 0.3333, 0.1804], ["C", 0.8333, 0.6667, 0.1804], ["C", 0.8333, 0.1667, 0.1804], ["Si", 1.0, 0.5, 0.2221], ["Si", 0.1667, 0.8333, 0.2221], ["Si", 0.0, 0.0, 0.2221], ["Si", 0.1667, 0.3333, 0.2221], ["Si", 0.3333, 0.6667, 0.2221], ["Si", 0.3333, 0.1667, 0.2221], ["Si", 0.5, 0.5, 0.2221], ["Si", 0.6667, 0.8333, 0.2221], ["Si", 0.5, 1.0, 0.2221], ["Si", 0.6667, 0.3333, 0.2221], ["Si", 0.8333, 0.6667, 0.2221], ["Si", 0.8333, 0.1667, 0.2221], ["C", 0.1667, 0.6667, 0.236], ["C", 0.3333, 0.0, 0.236], ["C", 0.1667, 0.1667, 0.236], ["C", 0.3333, 0.5, 0.236], ["C", 0.5, 0.8333, 0.236], ["C", 0.5, 0.3333, 0.236], ["C", 0.6667, 0.6667, 0.236], ["C", 0.8333, 0.0, 0.236], ["C", 0.6667, 0.1667, 0.236], ["C", 0.8333, 0.5, 0.236], ["C", 0.0, 0.8333, 0.236], ["C", 0.0, 0.3333, 0.236], ["H", 0.1667, 0.6667, 0.2596], ["H", 0.3333, 0.0, 0.2596], ["H", 0.1667, 0.1667, 0.2596], ["H", 0.3333, 0.5, 0.2596], ["H", 0.5, 0.8333, 0.2596], ["H", 0.5, 0.3333, 0.2596], ["H", 0.6667, 0.6667, 0.2596], ["H", 0.8333, 0.0, 0.2596], ["H", 0.6667, 0.1667, 0.2596], ["H", 0.8333, 0.5, 0.2596], ["H", 0.0, 0.8333, 0.2596], ["H", 0.0, 0.3333, 0.2596], ["N", 0.4709, 0.0674, 0.7367], ["O", 0.2255, 0.3466, 0.861], ["Mg", 0.5991, 0.7566, 0.7318], ["O", 0.8257, 0.6598, 0.9637], ["O", 0.3917, 0.6401, 0.8627], ["Mg", 0.7718, 0.7156, 0.7768], ["O", 0.5104, 0.4896, 0.9642], ["Mg", 0.1682, 0.2722, 0.8205], ["O", 0.8296, 0.4137, 0.8388], ["N", 0.2574, 0.4679, 0.7507], ["O", 0.4377, 0.3154, 0.7265], ["O", 0.2901, 0.9768, 0.6931], ["O", 0.9784, 0.1595, 0.7414], ["O", 0.8329, 0.1601, 0.6415], ["Mg", 0.829, 0.3513, 0.6671], ["O", 0.0042, 0.4989, 0.9627], ["O", 0.6498, 0.8252, 0.641], ["O", 0.2243, 0.6948, 0.687], ["N", 0.5186, 0.835, 0.6932], ["O", 0.011, 0.0046, 0.9636], ["Mg", 0.834, 0.5039, 0.9416], ["O", 0.4849, 0.6562, 0.9156], ["Ta", 0.9889, 0.8096, 0.8962], ["O", 0.9927, 0.1731, 0.9092], ["N", 0.3549, 0.3487, 0.9095], ["O", 0.8376, 0.0158, 0.6895], ["Mg", 0.2543, 0.1883, 0.8772], ["N", 0.4614, 0.8158, 0.7549], ["Mg", 0.1122, 0.8309, 0.7662], ["Mg", 0.3748, 0.003, 0.8893], ["N", 0.8328, 0.1833, 0.9619], ["Ta", 0.4894, 0.8182, 0.934], ["O", 0.335, 0.8235, 0.9151], ["O", 0.833, 0.8298, 0.9075], ["O", 0.8226, 0.6604, 0.6402], ["Mg", 0.0017, 0.1718, 0.6658], ["O", 0.8008, 0.8518, 0.7444], ["Ta", 0.1328, 0.9613, 0.6675], ["O", 0.4868, 0.8488, 0.8214], ["O", 0.956, 0.7731, 0.8581], ["O", 0.3477, 0.1839, 0.9642], ["Mg", 0.1634, 0.6752, 0.9394], ["Ta", 0.2862, 0.7148, 0.8425], ["O", 0.1691, 0.9921, 0.9019], ["O", 0.5222, 0.0024, 0.9639], ["Ta", 0.958, 0.9986, 0.7241], ["Ta", 0.1574, 0.5192, 0.6676], ["O", 0.4914, 0.5031, 0.6405], ["Mg", 0.6795, 0.6749, 0.9379], ["Mg", 0.0291, 0.3576, 0.738], ["O", 0.1564, 0.8444, 0.6393], ["N", 0.4188, 0.178, 0.853], ["Mg", 0.6076, 0.2768, 0.7141], ["Ta", 0.3078, 0.486, 0.8915], ["Mg", 0.9694, 0.8656, 0.8215], ["Ta", 0.6667, 0.0115, 0.6707], ["O", 0.64, 0.8132, 0.9632], ["Ta", 0.3532, 0.8547, 0.7137], ["Ta", 0.4002, 0.4124, 0.7584], ["Ta", 0.005, 0.3023, 0.9368], ["Ta", 0.6689, 0.1563, 0.9352], ["Mg", 0.9328, 0.4737, 0.8798], ["O", 0.1018, 0.5602, 0.8547], ["Ta", 0.4928, 0.3435, 0.9343], ["N", 0.9745, 0.8286, 0.6923], ["O", 0.7736, 0.0363, 0.8534], ["O", 0.5304, 0.001, 0.6407], ["O", 0.1653, 0.8375, 0.963], ["O", 0.9865, 0.6407, 0.9105], ["O", 0.2785, 0.8698, 0.8566], ["N", 0.1901, 0.7323, 0.7396], ["O", 0.1127, 0.9923, 0.7449], ["O", 0.9605, 0.4409, 0.7705], ["Mg", 0.2934, 0.1092, 0.7246], ["N", 0.6446, 0.653, 0.6939], ["O", 0.6652, 0.4905, 0.918], ["O", 0.0097, 0.0073, 0.6403], ["O", 0.7799, 0.4679, 0.6981], ["O", 0.5061, 0.1752, 0.9173], ["O", 0.3344, 0.6889, 0.9641], ["O", 0.5714, 0.5889, 0.7628], ["O", 0.3126, 0.1587, 0.6423], ["O", 0.1493, 0.3283, 0.9643], ["O", 0.0205, 0.3646, 0.6926], ["O", 0.6968, 0.0603, 0.7865], ["Ta", 0.4971, 0.0115, 0.7741], ["O", 0.1628, 0.3366, 0.6414], ["Mg", 0.6268, 0.2804, 0.8368], ["Ta", 0.9932, 0.4644, 0.8108], ["N", 0.3447, 0.2974, 0.7939], ["O", 0.1492, 0.1346, 0.6907], ["O", 0.6629, 0.325, 0.9639], ["O", 0.8369, 0.3288, 0.9147], ["O", 0.6772, 0.3372, 0.6412], ["Ta", 0.5065, 0.6628, 0.6687], ["Mg", 0.3235, 0.3257, 0.6645], ["Mg", 0.8157, 0.0032, 0.8943], ["O", 0.1513, 0.4832, 0.9129], ["O", 0.3362, 0.5035, 0.685], ["O", 0.0158, 0.3101, 0.8154], ["O", 0.1359, 0.0669, 0.8273], ["N", 0.1996, 0.6378, 0.8034], ["N", 0.6377, 0.9938, 0.9129], ["Mg", 0.1782, 0.017, 0.9464], ["O", 0.7706, 0.8332, 0.8107], ["N", 0.0119, 0.5039, 0.642], ["Ta", 0.2736, 0.6498, 0.7642], ["O", 0.3373, 0.6521, 0.6394], ["Ta", 0.3354, 0.1283, 0.8148], ["Ta", 0.8089, 0.6438, 0.6814], ["Ta", 0.6887, 0.9464, 0.819], ["O", 0.5408, 0.1828, 0.7993], ["O", 0.3008, 0.9541, 0.7906], ["O", 0.6817, 0.1683, 0.6909], ["O", 0.9488, 0.7334, 0.7906]]}, "definitions": "The barrier for holes is the channel's valence edge less the insulator's, and that for electrons is the insulator's conduction edge less the channel's. By our own rule, the glass's valence edge passes over one filled level for every 20 anions, which in oxides usually puts it 0.2 to 0.7 eV under the highest, and with nitrogen can put it further. Its conduction edge passes over up to as many empty levels that are spread over fewer than ten atoms.", "run_times": ["r²SCAN and HSE06 on the channel's crystal (8 atoms): 8 s on 16 vCPUs (Intel Xeon).", "melt, quench and vibrations of the glass with PET-MAD, 6 runs (109 atoms): 1,885 to 2,444 s each on 4 vCPUs (AMD EPYC).", "r²SCAN relaxation of the glass in the DFT code, 6 runs (109 atoms): 265 to 553 s each on 16 vCPUs (Intel Xeon).", "levels of the glass in the DFT code, once with HSE06 and twice with dielectric-dependent PBE0, 6 runs (109 atoms): 301 to 1,048 s each on 16 vCPUs (Intel Xeon).", "melt and quench of the insulator on the channel with PET-MAD, 10 runs (283 atoms): 1,303 to 3,992 s each on 16 vCPUs (AMD EPYC).", "r²SCAN relaxation of the stack in the DFT code, 10 runs (379 atoms): 223 to 575 s each on 16 vCPUs (Intel Xeon)."]}